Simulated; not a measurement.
{"formula": "Zr4InGeC2", "space_group": "P-6m2", "property": "orbital make-up of the electronic states", "method": {"name": "r²SCAN, with Löwdin's projections of the states", "program": "our DFT code", "known_error": "In our tests on 61 crystals, our DFT code and VASP agreed within 0.05 eV on a centre and 1 point on a share nine times in ten, but another choice of orbitals often changes a share by 10 to 60% of itself, and typically moves a centre by 0.1 eV, or by 0.3 for an early metal's d and 0.7 for a metal's p."}, "notes": ["Our DFT code projects the states on free atoms' orbitals, made orthogonal by Löwdin's method, and our own script averages over energy, so counts and shares are approximate.", "A shell's centre is the mean energy of the middle 80% of its filled states, over all its element's atoms, and its marks are the means around their 10% and 90% points. Its count includes its share of the bonds, so a formally empty shell has one too.", "Energies are from the Fermi level, and states are counted down to −17 eV. A shell may have gaps between its marks, so its centre is a mean and needn't be a level. Weight in a distant band can pull a mark far out, and the centre too.", "Densities of states are of both spins, and are converged to about 5%, except beside narrow peaks and in dips. Those at the Fermi level are averaged over about 0.1 eV, so beside a steep edge they take in its tail.", "The rest of the states lies in shells that aren't named, such as most elements' outer s, or in no orbital, as between the atoms. Most metals' empty p shells aren't projected on, so their neighbours' counts and shares take in part of that weight.", "These states are calculated without spin–orbit coupling, which would split In 5p."], "values": {"filled_shells": {"Zr 4d": {"electrons_per_atom": 2.9, "centre_eV": -2.62, "lower_mark_eV": null, "upper_mark_eV": -0.6}, "In 5s": {"electrons_per_atom": 1.2, "centre_eV": -5.26, "lower_mark_eV": -7.7, "upper_mark_eV": -2.2}, "In 5p": {"electrons_per_atom": 2.2, "centre_eV": -2.27, "lower_mark_eV": null, "upper_mark_eV": -0.8}, "Ge 4s": {"electrons_per_atom": 1.5, "centre_eV": -8.57, "lower_mark_eV": -10.0, "upper_mark_eV": -5.5}, "Ge 4p": {"electrons_per_atom": 2.8, "centre_eV": -2.64, "lower_mark_eV": -5.5, "upper_mark_eV": -1.2}, "C 2p": {"electrons_per_atom": 3.3, "centre_eV": -3.31, "lower_mark_eV": -4.5, "upper_mark_eV": -2.3}}, "states_at_the_fermi_level_per_eV_per_atom": 0.35, "mean_states_per_eV_per_atom_in_ranges_from_the_fermi_level": {"−1.5 to 0 eV": 0.47, "−0.3 to 0 eV": 0.31, "0 to 0.3 eV": 0.4, "0 to 1.5 eV": 0.42}, "shares_at_the_fermi_level_percent": {"Zr 4d": 73, "Ge 4p": 11, "In 5p": 6, "C 2p": 4, "In 5s": 1, "Ge 4s": 1, "the rest": 4}, "states_at_the_fermi_level_per_eV_per_atom_of_its_element": {"Zr 4d": 0.52, "In 5s": 0.025, "In 5p": 0.17, "Ge 4s": 0.022, "Ge 4p": 0.32, "C 2p": 0.051}}, "structure": {"cell": {"a": 3.355, "c": 14.354}, "sites": [["Zr", "2g", 0, 0, 0.3494], ["Zr", "2h", "1/3", "2/3", 0.175], ["In", "1a", 0, 0, 0], ["Ge", "1d", "1/3", "2/3", 0.5], ["C", "2i", "2/3", "1/3", 0.2611]], "relaxed_in": "r²SCAN", "starting_structure": "a calculated one from the Open Quantum Materials Database"}, "ground_state": {"method": "r²SCAN", "program": "our DFT code", "energy_above_hull_meV_per_atom": 42, "magnetic_order": "none"}, "notes_on_the_results": {"notes": ["Part of Zr 4d lies far down, among the s bands, which pull its lower mark down to −7.5 eV, so that isn't given as a value.", "Part of In 5p lies far down, among the s bands, which pull its lower mark down to −6.3 eV, so that isn't given as a value.", "Within 1.5 eV of the Fermi level the density of states, per eV and atom and averaged over about 0.1 eV, is highest (0.70) at −1.35 eV. It stays above half of that from −1.78 to −0.53 eV, which reaches beyond those 1.5 eV. Within 1.5 eV of the Fermi level it is lowest (0.27) at +0.50 eV."]}, "run_times": {"this_property": ["Our DFT code, r²SCAN single point with density of states (8 atoms, 432 k-points, 2,645-point k-mesh for the density of states): 48 s on 4 vCPUs (AMD EPYC)."]}}